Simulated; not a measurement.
{"formula": "YRhAg2", "space_group": "P4/mmm", "property": "plasma frequency and Fermi velocity", "method": {"name": "r²SCAN", "program": "The DFT code and BoltzTraP2 26.3.1", "known_error": "In our tests on 28 metals, its plasma frequencies missed the measured ones by 13% in the median and were mostly too high, most of all in the magnets Fe and FeSn, at 1.7 and 2.6 times the measured."}, "notes": ["BoltzTraP2 interpolated the bands from 612 irreducible k-points. The sums over the Fermi surface are at 300 K, without spin–orbit coupling. The plasma frequency is Drude's, unscreened. All electrons are taken to have one mean free path λ, which isn't calculated. Correlations that make electrons heavier are left out."], "values": {"plasma_frequency_eV": 2.91, "rms_fermi_velocity_1e5_m_per_s": 5.06, "resistivity_times_mean_free_path_1e-16_ohm_m2": 36.5, "lowest_plasma_frequency_eV": 2.86, "highest_plasma_frequency_eV": 3.0, "resistivity_times_mean_free_path_along_best_axis_1e-16_ohm_m2": 35.7, "resistivity_times_mean_free_path_along_worst_axis_1e-16_ohm_m2": 36.8}, "structure": {"cell": {"a": 4.005, "c": 4.553}, "sites": [["Y", "1a", 0, 0, 0], ["Rh", "1c", 0.5, 0.5, 0], ["Ag", "2e", 0, 0.5, 0.5]], "relaxed_in": "r²SCAN", "starting_structure": "a calculated one from the Alexandria database"}, "ground_state": {"method": "r²SCAN", "program": "dft", "energy_above_hull_meV_per_atom": 51, "magnetic_order": "none"}, "notes_on_the_results": {"notes": ["The plasma frequency is 2.86 eV in the ab plane and 3.00 along c, with a root mean square of 2.91. On their own k-mesh, these sums have 0.23 states per eV and atom at the Fermi level.", "The resistivity times λ is 36.8 × 10⁻¹⁶ Ω m² in the ab plane and 35.7 along c, with a harmonic mean of 36.5."]}, "run_times": {"this_property": ["r²SCAN single point with band energies, 5 runs (4 atoms, 588 k-points): from 10 s (bands at 250 k-points) to 24 s (bands at 320 k-points) on 4 vCPUs, summing to 73 s.", "BoltzTraP2, band interpolation and Boltzmann transport, 3 runs (4 atoms, 3 bands): from 8 s (100 irreducible k-points) to 10 s (612 irreducible k-points) on 4 vCPUs (AMD EPYC), summing to 26 s.", "Together these used 6.6 vCPU-minutes."]}}